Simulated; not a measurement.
{"formula": "Tl3NpGe2Se6", "space_group": "C2/m", "property": "relaxed structure and formation energy", "method": {"name": "r²SCAN+rVV10", "program": "dft", "known_error": "On compounds of Pa to Cm in our tests, with or without rVV10, it missed over 50 measured formation enthalpies by 0.07 to 0.08 eV per atom and 147 volumes by 2.2% on average."}, "notes": ["A learned potential took the relaxation's first steps, and DFT finished it. No distortion of lower symmetry was looked for, except any that an order of spins or orbitals brings, so the crystal may be unstable against one.", "The values with spin–orbit coupling rest on a further run, with no atom moved and the spins started along c. All the others leave it out. With Pa to Cm we haven't tested the coupling's effect on the formation energy against measurement, and it can differ much between functionals and between programs.", "The hull is built from a list of measured and predicted phases of these elements, in the same method. Most of those were relaxed by a learned potential and then loosely by DFT, which in a few left the potential's cell as it was.", "In our tests the cohesive energies of Th to Cm missed by up to 1 eV per atom.", "Without spin–orbit coupling, which lowers free atoms of Tl, Pb, Bi and Po, the cohesive energy is too high.", "The states at the Fermi level are averaged over about 0.1 eV.", "A label such as Tl1 counts that element's sites, in the structure's order.", "Our list of phases has no other structure of this formula, so none was compared.", "A partly filled 5f shell has several states in r²SCAN, and a calculation can end in one that is up to 0.1 eV per atom above the lowest, with another gap and another ranking of the magnetic orders.", "The moments on neptunium are the spins alone, without the orbital moment, which opposes the spin and is usually as large or larger. The real moments on neptunium, and their order, may be quite different, or they may vanish.", "Neptunium has no stable isotope, so this crystal is radioactive.", "r²SCAN+rVV10 can give a metal moments that are too large, or that the real one lacks, and can choose the wrong order."], "caution": "Some of these results are doubtful; see the notes after them.", "values": {"formation_energy_eV_per_atom": -0.638, "energy_above_hull_meV_per_atom": 82, "cohesive_energy_eV_per_atom": 3.66, "band_gap_eV": 0.0, "states_at_fermi_level_per_eV_per_atom": 0.46, "unenhanced_sommerfeld_coefficient_mJ_per_K2_per_mol_of_atoms": 1.08, "density_g_per_cm3": 7.54, "volume_Å3_per_atom": 26.95, "magnetic_order": "antiferromagnetic", "kind_of_order_is_decided_in_this_method": false, "net_moment_μB_per_formula_unit": 0.0, "formation_energy_with_spin_orbit_eV_per_atom": -0.604, "band_gap_with_spin_orbit_eV": 0.0, "states_at_fermi_level_with_spin_orbit_per_eV_per_atom": 0.44, "dimensions_of_bonding": 3, "is_polar": false, "nearest_neighbours_Å": {"Ge–Se": 2.77, "Np–Se": 2.8, "Tl–Se": 3.24}, "neighbours": {"Tl1": "6 Se (2 at 3.24 and 4 at 3.27 Å) [TlSe₆ octahedron, angles 77 to 103°]", "Tl2": "6 Se (4 at 3.26 and 2 at 3.28 Å) [TlSe₆ octahedron, angles 77 to 104°]", "Np": "6 Se at 2.80 Å [NpSe₆ octahedron, angles 86 to 94°]", "Ge": "6 Se (4 at 2.77 and 2 at 2.78 Å) [GeSe₆ octahedron, angles 86 to 94°]", "Se1": "2 Ge at 2.77 Å, 1 Np at 2.80 Å and 3 Tl (1 at 3.24 and 2 at 3.28 Å)", "Se2": "2 Ge at 2.77 and 2.78 Å, 1 Np at 2.80 Å and 3 Tl (2 at 3.26 and 1 at 3.27 Å)"}, "lowest_mixture_of_other_formulas": [{"formula": "TlGeSe2", "space_group": "Pnma", "share_of_atoms": 0.444, "formation_energy_eV_per_atom": -0.393, "structure_is_from": "OQMD"}, {"formula": "Tl3GeSe3", "space_group": "P-1", "share_of_atoms": 0.324, "formation_energy_eV_per_atom": -0.448, "structure_is_by_analogy": true}, {"formula": "Np3Se5", "space_group": "Pnma", "share_of_atoms": 0.222, "formation_energy_eV_per_atom": -1.8, "structure_is_from": "the Materials Project"}, {"formula": "Ge", "share_of_atoms": 0.009}], "energy_above_that_mixture_meV_per_atom": 82}, "structure": {"cell": {"a": 7.046, "b": 12.184, "c": 7.883, "beta": 107.1}, "sites": [["Tl", "2a", 0, 0, 0], ["Tl", "4g", 0, 0.3337, 0], ["Np", "2d", 0, 0.5, 0.5], ["Ge", "4h", 0, 0.1664, 0.5], ["Se", "4i", 0.229, 0, 0.6984], ["Se", "8j", 0.2341, 0.332, 0.6989]], "relaxed_in": "r²SCAN+rVV10", "before_relaxation": {"source": "a calculated one from the Alexandria database", "space_group": "C2/m", "cell": {"a": 7.203, "b": 12.455, "c": 7.921, "beta": 107.48}, "sites": [["Tl", "2a", 0, 0, 0], ["Tl", "4g", 0, 0.3312, 0], ["Np", "2d", 0, 0.5, 0.5], ["Ge", "4h", 0, 0.1669, 0.5], ["Se", "4i", 0.2425, 0, 0.6998], ["Se", "8j", 0.2271, 0.3375, 0.6956]]}}, "notes_on_the_results": {"notes": ["Through its 6 Se, each Tl shares edges with 6 Tl, 2 Np and 4 Ge, and corners with 2 Np and 4 Ge. Through its 6 Se, Np shares edges with 6 Tl and 6 Ge, and corners with 6 Tl. Through its 6 Se, Ge shares edges with 6 Tl, 3 Np and 3 Ge, and corners with 6 Tl.", "The formation energy is relative to hcp Tl, α-Np, diamond Ge and trigonal Se.", "The magnetic order is undecided, since the lowest states are too close to rank with confidence.", "Its Fermi level lies about 0.3 eV below a gap of about 0.7 eV, with 2 holes between them for every 24 atoms. r²SCAN puts the filled 5f levels of neptunium too high and the empty ones too low, which can close a gap."]}, "run_times": {"relaxation_and_ground_state": ["The learned potential PET-OMat, first guess at the structure, which DFT may not use (12 atoms): 13 s on 4 vCPUs (AMD EPYC).", "r²SCAN+rVV10 single point (12 atoms, 30 k-points, spin-polarised): 2.4 min on 4 vCPUs (Intel Xeon).", "r²SCAN+rVV10 single point, 9 runs (spin-polarised, light settings): from 55 s (12 atoms, 128 k-points) to 12 min (24 atoms, 60 k-points) on 16 vCPUs, summing to 45 min.", "r²SCAN+rVV10 single point, 2 runs (24 atoms, spin-polarised): 12 min (147 k-points) and 26 min (144 k-points) on 32 vCPUs (Intel Xeon).", "r²SCAN+rVV10 relaxation, 6 runs (spin-polarised): from 6.1 min (24 atoms, 64 k-points, 6 steps) to 8.9 min (24 atoms, 144 k-points, 4 steps) on 16 vCPUs, summing to 48 min.", "r²SCAN+rVV10 relaxation, 4 runs (24 atoms, spin-polarised): from 16 min (147 k-points, 3 steps) to 46 min (60 k-points, 7 steps) on 32 vCPUs (Intel Xeon), summing to 1.7 h.", "r²SCAN+rVV10 single point with band energies (24 atoms, 144 k-points, bands at 129 k-points, spin-polarised): 8.8 min on 16 vCPUs (Intel Xeon).", "r²SCAN+rVV10 single point with density of states (24 atoms, 36 k-points, 288-point k-mesh for the density of states, spin-polarised): 3.0 min on 16 vCPUs (Intel Xeon).", "r²SCAN+rVV10+SOC single point with density of states (24 atoms, 36 k-points, 288-point k-mesh for the density of states): 39 min on 16 vCPUs (Intel Xeon).", "Together these used 114 vCPU-hours."]}}